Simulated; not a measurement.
{"formula": "Ag2CdGeTe3Se", "space_group": "Cm", "property": "piezoelectric response", "method": {"name": "r²SCAN+rVV10, from the Berry phases and stresses of strained cells, the Born charges and the vibrations at Γ, at 0 K, with the response to a field in r²SCAN", "program": "dft", "known_error": "In our tests of r²SCAN on three crystals like wurtzite, d₃₃ was 2 to 20% from the measured one, and a soft crystal's coefficients, or those whose electrons' and atoms' parts largely cancel, can be much further off."}, "notes": ["Those differ slightly, which adds to the error of any difference between the runs, and can by itself fail a check.", "The coefficients are the independent ones of one domain, in Voigt's notation, with x along a and y in the plane of a and b. e is for a held strain, and d for a free crystal.", "The values leave out spin–orbit coupling.", "The remaining notes are on the crystal's structure and ground state.", "The ground state's two gaps alone don't show whether spin–orbit coupling has inverted the bands.", "r²SCAN+rVV10 puts Cu's and Ag's filled d levels too high, so such a compound's gap is typically 0.6 to 1.1 eV too narrow, and can close.", "With spin–orbit coupling a gap in r²SCAN+rVV10 is usually too narrow, unless the bands are inverted, so it needn't be nearer the real one than the gap without."], "caution": "Some of these results are doubtful; see the notes after them.", "structure": {"cell": {"a": 8.714, "b": 8.848, "c": 7.561, "beta": 124.39}, "sites": [["Ag", "4b", 0, 0.2339, 0], ["Cd", "2a", 0.5094, 0, 0.4776], ["Ge", "2a", 0.0196, 0, 0.4802], ["Te", "2a", 0.6554, 0, 0.2217], ["Te", "4b", 0.1229, 0.234, 0.7317], ["Se", "2a", 0.1312, 0, 0.2537]], "relaxed_in": "r²SCAN+rVV10", "starting_structure": "a calculated one from the Open Quantum Materials Database"}, "values": {"largest_longitudinal_e_C_per_m2": null, "largest_longitudinal_d_pC_per_N": null, "largest_shear_d_pC_per_N": null, "size_of_hydrostatic_d_pC_per_N": null, "largest_longitudinal_g_mV_m_per_N": null, "largest_thickness_coupling_k2_percent": null, "largest_shear_thickness_coupling_k2_percent": null, "largest_clamped_film_e31f_C_per_m2": null, "largest_harvesting_figure_GPa": null, "e_C_per_m2": null, "d_pC_per_N": null}, "ground_state": {"method": "r²SCAN+rVV10", "program": "dft", "energy_above_hull_meV_per_atom": 27, "magnetic_order": "none"}, "notes_on_the_results": {"notes": ["The numbers that follow are only as calculated, and are too unsure to count as results. In r²SCAN+rVV10 the least direct gap is only 0.29 eV, which is too small for us to rely on the response to a field.", "Piezoelectric stress coefficients, with x along a and y in the plane of a and b: e₁₁ = 0.08, e₁₂ = −0.08, e₁₃ = 0.00, e₁₅ = −0.10, e₂₄ = 0.12, e₂₆ = 0.05, e₃₁ = −0.14, e₃₂ = 0.04, e₃₃ = −0.09 and e₃₅ = 0.03 C/m².", "Elastic constants, with the atoms free and no field: C₁₁ = 65.4, C₁₂ = 28.5, C₁₃ = 37.6, C₂₂ = 69.8, C₂₃ = 39.5, C₃₃ = 53.4, C₄₄ = 16.4, C₅₅ = 19.3, C₆₆ = 8.1, C₁₅ = 0.6, C₂₅ = 3.0, C₃₅ = 2.2 and C₄₆ = 0.1 GPa.", "The longitudinal e is largest in size along (x, y, z) = (−0.80, 0.00, 0.59), at −0.21 C/m². Of that, +0.71 comes from the electrons with the atoms held, and −0.92 from the atoms' shifts.", "A plate's most nearly longitudinal thickness vibration has a coupling k² of up to 0.5%, with the plate's normal along (x, y, z) = (−0.77, 0.00, 0.64). Along it, the static permittivity with the cell held is 13.9, and the stiffness against stretching is 66 GPa. A shear thickness vibration's k² is up to 0.8%, with the normal along (x, y, z) = (−0.50, 0.56, 0.66). Its motion is along (x, y, z) = (0.73, 0.68, −0.06), with an e of 0.14 C/m² in size and a stiffness at zero field of 19.7 GPa. The static permittivity along that normal is 14.0.", "In a film that its substrate holds in the plane, the transverse coefficient e₃₁,f, which is the charge on its faces for a stretch in the plane, is up to 0.19 C/m² in size, with the film's normal along (x, y, z) = (−0.86, 0.00, 0.51). With that normal, e₃₁,f is +0.19 C/m² for a stretch along (x, y, z) = (0.00, 1.00, 0.00), against +0.11 for one across that. Of the +0.19, −0.54 comes from the electrons with the atoms held, and +0.73 from the atoms' shifts. The harvesting figure e₃₁,f²/ε is up to 0.3 GPa, with the normal along (x, y, z) = (−0.86, 0.00, 0.52), where e₃₁,f is 0.18 C/m² in size and the film's relative permittivity is 14.1.", "In size, the largest longitudinal d is 4.7 pC/N, along (x, y, z) = (−0.79, 0.00, 0.62). The largest voltage coefficient g of a plate with electrodes on its faces, which is d over the free crystal's permittivity, both along its normal, is 38.2 mV m/N, along (x, y, z) = (−0.78, 0.00, 0.63). The largest shear coefficient of any cut is 9.5 pC/N in size, with the field along b, and the shear in a plane that contains the field. The hydrostatic coefficient, which is the polarisation that an equal pressure on all sides gives, is 1.7 pC/N in size.", "The electrons' and the atoms' parts largely cancel, so e and the figures that follow from it are rough."]}, "run_times": {"this_property": ["r²SCAN+rVV10 finite-difference Γ-point phonons with their ground state (8 atoms, 180 k-points): 4.8 min on 16 vCPUs (Intel Xeon).", "r²SCAN DFPT permittivity and Born charges with their ground state (8 atoms, 180 k-points, 10×10×10 k-mesh for the field's response in a reduced basis): 8.8 min on 16 vCPUs (AMD EPYC).", "r²SCAN DFPT permittivity and Born charges with their ground state (8 atoms, 720 k-points, further k-points of its own for the field's response): 4.4 min on 16 vCPUs (AMD EPYC).", "r²SCAN+rVV10 single point with Berry-phase polarisation, 9 runs (8 atoms, 384 k-points): 64 s to 2.2 min each on 16 vCPUs, summing to 15 min.", "Together these used 8.7 vCPU-hours."]}}